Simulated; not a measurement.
{"formula": "Pr5Ni6In11", "space_group": "Cmmm", "property": "surface energy and work function", "of": {"face": "(1 1 0)", "terminations": ["In, with Pr at 0.36 Å and Ni at 0.95 Å beneath it as cut", "Pr, with Ni at 0.59 Å beneath it as cut"]}, "method": {"name": "r²SCAN on a slab", "program": "our DFT code", "known_error": "In our r²SCAN tests, work functions were 0.2 eV too low on average and up to 0.7 (37 faces of 16 crystals), and five elements' mean surface energies within 21% of measurement; compounds' are untested."}, "notes": ["The slab has no spin, so any moment that Ni would take up at the face is left out.", "The surface stress is rough: in our test on one face of a metal, it went from 0.8 to 1.9 N/m with the mesh and the thickness.", "The cut breaks 26.2 Pr–In (3.23 to 3.54 Å), 8.7 Ni–In (2.58 to 2.71 Å), 6.6 In–In (3.23 to 3.27 Å) and 2.2 Ni–Ni (2.68 Å) bonds per nm², for the two new faces together.", "The slab's two sides differ, so its energy and stress are their means, and any pair of numbers is in the order of the terminations.", "The slab is bare and stoichiometric. A learned potential (PET-OMat) chose its cut and starting positions, from which r²SCAN relaxed it, with its middle held. A reconstruction may have been missed, and no other thickness was tried.", "The remaining notes are on the crystal's structure and ground state.", "Pr is calculated as trivalent, with its 4f electrons held in the core, so their moment and levels are left out. Its PAW file is pslibrary's, regenerated with an added f projector that was set by agreement with VASP."], "structure": {"cell": {"a": 14.638, "b": 14.64, "c": 4.417}, "sites": [["Pr", "2a", 0, 0, 0], ["Pr", "8q", 0.1378, 0.3273, 0.5], ["Ni", "4i", 0, 0.4084, 0], ["Ni", "8q", 0.083, 0.1384, 0.5], ["In", "2c", 0.5, 0, 0.5], ["In", "4g", 0.339, 0, 0], ["In", "4h", 0.1931, 0, 0.5], ["In", "4i", 0, 0.2259, 0], ["In", "8p", 0.1906, 0.1555, 0]], "relaxed_in": "r²SCAN", "starting_structure": "a calculated one from the Materials Project", "slab": {"atoms": 22, "thickness_A": 10.4, "surface_cell": {"a": 4.42, "b": 10.35, "gamma": 90.0}}}, "values": {"mean_surface_energy_J_per_m2": 1.2, "work_function_eV": [3.5, 3.27], "mean_tensile_surface_stress_averaged_over_directions_N_per_m": 1.6, "outer_atoms_move_out_from_slab_middle_A": [{"In": 0.07}, {"Pr": -0.29}]}, "ground_state": {"method": "r²SCAN", "program": "our DFT code", "energy_above_hull_meV_per_atom": 0, "magnetic_order_without_4f_moments": "none"}, "notes_on_the_results": {"notes": ["Another cut of this face gives 1.21 J/m²."]}, "run_times": {"this_property": ["The learned potential PET-OMat, first guess at the structure, which DFT may not use (22 atoms): 9 s on 4 vCPUs (AMD EPYC).", "The learned potential PET-OMat, screening and relaxations of candidate slabs, 3 runs (at most 112 atoms): from 46 s (1 face) to 2.4 min (13 faces) on 16 vCPUs, summing to 4.5 min.", "Our DFT code, r²SCAN relaxation in a fixed cell, 6 runs (cell with vacuum): from 53 s to 3.4 min (both of those: 44 atoms, 27 k-points, 6 steps) on 16 vCPUs (Intel Xeon), summing to 9.4 min.", "Our DFT code, r²SCAN single point, 10 runs: from 47 s (22 atoms, 78 k-points, cell with vacuum) to 3.1 min (44 atoms, 52 k-points, cell with vacuum) on 16 vCPUs (Intel Xeon), summing to 18 min.", "Together these used 8.4 vCPU-hours.", "These runs were for 6 cuts of its faces together."]}}